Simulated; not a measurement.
{"formula": "Hf4PS5", "space_group": "C2/m", "property": "Bader charges", "method": {"name": "r²SCAN, with Bader's analysis of the density", "program": "our DFT code", "known_error": "In our tests on over 100 crystals, our DFT code's and VASP's mean charges of an element differed by 0.01 e in the median, and by about 0.3 e at most, in perchlorates, where our DFT code's match a calculation with all the electrons."}, "notes": ["Sites are numbered by element in the order of the structure's list, and are given only where an element's atoms differ by 0.05 e or more.", "A Bader charge is not an oxidation state: in a salt it's usually smaller, and in an alloy it also counts how the atoms share the space.", "Our own script averages the atoms' charges, and gives any maximum of the density on a bond between two like atoms of a non-metal or metalloid to those atoms.", "Electrons between the atoms, as in an electride, count as an atom's unless the density has a maximum there.", "The values leave out spin–orbit coupling."], "values": {"mean_charges_e": {"Hf": 2.02, "P": -1.99, "S": -1.21}, "charges_of_unlike_sites_e": {"Hf1": 2.07, "Hf2": 1.96, "S1": -1.27, "S2": -1.26, "S3": -1.14}, "mean_basin_volumes_Å3": {"Hf": 12.7, "P": 21.9, "S": 26.4}}, "structure": {"cell": {"a": 15.823, "b": 3.627, "c": 7.298, "beta": 102.59}, "sites": [["Hf", "4i", 0.1641, 0, 0.0882], ["Hf", "4i", 0.4988, 0, 0.757], ["P", "2a", 0, 0, 0], ["S", "2c", 0, 0, 0.5], ["S", "4i", 0.3308, 0, 0.167], ["S", "4i", 0.3346, 0, 0.671]], "relaxed_in": "r²SCAN", "starting_structure": "a calculated one from the Alexandria database"}, "ground_state": {"method": "r²SCAN", "program": "our DFT code", "energy_above_hull_meV_per_atom": 32, "magnetic_order": "none"}, "run_times": {"this_property": ["Our DFT code, r²SCAN single point with Bader charges (10 atoms, 480 k-points): 20 s on 16 vCPUs (AMD EPYC)."]}}